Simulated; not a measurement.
{"formula": "Li3PO4", "space_group": "Pmn2_1", "property": "point defect", "of": {"defect": "interstitial O"}, "method": {"name": "HSE06 supercell at one k-point, with the atoms held where r²SCAN left them after a search in PBEsol, and corrected for its size", "program": "VASP 6.6.1, with our DFT code for the band gap and the permittivities, and pydefect 0.10.1 for the correction"}, "notes": ["Charges from +2 to −2 were calculated, in a supercell of 128 atoms whose images lie 11.4 Å apart. There, at one mean-value k-point, away from Γ, VASP relaxed 16 defect structures with PBEsol, and then, with r²SCAN, the best at each charge that the defect held. A relaxation stops, often at its first step in the second functional, once it is predicted to gain under 4 meV more in the first or 8 meV in the second, and that gain is counted. One that runs out of steps may have up to 50 meV left. The size correction (after Kumagai and Oba) uses a static permittivity of 5.0 to 5.7 by axis.", "Only its likeliest places were calculated, so a lower one may have been missed.", "The remaining notes are on the crystal's structure and ground state.", "The gap in r²SCAN is typically 20 to 30% too narrow, by our tests."], "caution": "Some of these results are doubtful; see the notes after them.", "values": {"stable_charges": null, "transition_levels": null}, "structure": {"cell": {"a": 6.086, "b": 5.213, "c": 4.83}, "sites": [["Li", "2a", 0, 0.1581, 0], ["Li", "4b", 0.2473, 0.3272, 0.5009], ["P", "2a", 0, 0.8254, 0.509], ["O", "2a", 0, 0.1065, 0.4072], ["O", "2a", 0, 0.8198, 0.8285], ["O", "4b", 0.2082, 0.6865, 0.4026]], "relaxed_in": "r²SCAN", "starting_structure": "a measured one from the Crystallography Open Database"}, "ground_state": {"method": "r²SCAN", "program": "our DFT code", "energy_above_hull_meV_per_atom": 0, "magnetic_order": "none"}, "notes_on_the_results": {"notes": ["VASP then ran HSE06 on five of the defect's structures and on the perfect cell, with the atoms held. Those are the states that were stable in r²SCAN or might become so, and the hybrid hasn't tested any other charge. The valence-band top is the perfect cell's highest level, moved by r²SCAN's step from its k-point to the true top, and the gap of 8.0 eV is HSE06's by our DFT code.", "Its levels in HSE06 aren't settled, since not every run finished soundly.", "Counting from the valence-band top, the study from r²SCAN's energies, in the same gap, has (+1/0) at 1.35 eV; (0/−1) at 4.08 eV; (−1/−2) at 4.55 eV.", "These further numbers aren't settled. By HSE06's own states, at +1, 0, −1 and −2, (+1/0) lies 1.24 eV above the valence-band top, (0/−1) lies 3.73 eV below the conduction-band bottom and (−1/−2) lies 3.62 eV below the conduction-band bottom."], "on_the_method": {"known_error": "This sort of defect wasn't checked systematically, but donors' levels deeper than 0.1 eV were 0.3 eV from measured ones on average, and anion vacancies' 0.5 eV."}}, "run_times": {"this_property": ["Our DFT code, r²SCAN single point (16 atoms, 72 k-points): 5 s on 4 vCPUs (AMD EPYC 9R45).", "Our DFT code, HSE06 single point with band energies (16 atoms, 36 k-points, bands at 4 k-points): 35 s on 16 vCPUs (AMD EPYC).", "Our DFT code, r²SCAN single point with band energies (16 atoms, 108 k-points, bands at 4 k-points): 9 s on 4 vCPUs (AMD EPYC).", "Our DFT code, r²SCAN DFPT Γ-point phonons, permittivity and Born charges with their ground state (16 atoms, 72 k-points, further k-points of its own for the field's response): 23 s on 16 vCPUs (AMD EPYC).", "pydefect, finite-size charge corrections, 18 runs: 2 to 3 s each on 4 vCPUs, summing to 39 s.", "Its runs, timed or not, include those on the perfect crystal, and the semilocal search for the defect's structures."]}}